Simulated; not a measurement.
{"material": "Pm-3m Cu₃Au(111) on P-31c Ti₆O(0001)", "family": "joints between two conductors", "design": {"substrate": "Ti6O", "film": "Cu3Au", "fit": 1}, "method": "One abrupt interface between two stoichiometric slabs in vacuum, at 0 K, with the film strained to the substrate. Indices are on the axes of each space group's standard setting. Each crystal was relaxed beforehand in r²SCAN+rVV10 in VASP. The learned potential PET-MAD ranked its faces and endings, and with D3 chose the arrangement, and but for magnetic metals and some other magnets set the film's thinning and inner displacements and each slab's far face, which DFT holds as they are. r²SCAN+rVV10 in our DFT code (PAW, 480 eV, dipole correction) relaxed up to 6 Å on each side of the interface, and the same atoms of each slab alone, for up to three pairs of endings. The values are those of the pair with the highest work of separation less the cost of its two cuts, which is the potential's less what the bare slabs gain in DFT.", "check_against_measurements": {"summary": "The works were compared with published values for 30 pairs. The 6 pairs of solid elements, whose values rest on estimated surface energies, were 0.27 J/m² off (root mean square), but the 24 of a metal on a carbide, nitride or boride, mostly measured as liquid drops and then raised by 28% (the median by which the solid metals' calculated surface energies exceed their liquids' measured surface tensions), were 1.3 J/m² too high on average, and their differences hardly beat predicting none (1.15 against 1.26 J/m²). The work functions of 41 faces, nearly all of elements, were 0.31 eV off, and 0.11 eV too low on average. Works between other compounds, and the distance, are unchecked. About a fifth of the library was added after this comparison: most of its magnets, ordered alloys and semimetals, every crystal of over 24 atoms, and those with Pr, Nd or a noble gas.", "properties": {"work of separation": {"bar": "missed, with an error in a change of 1.18 J/m², against a bar of 0.45 and 1.44 for predicting no change", "least_change_taken_as_resolved": "1.45 J/m²"}, "contact potential": {"bar": "missed, with an error in a change of 0.41 eV, against a bar of 0.30 and 0.82 for predicting no change", "least_change_taken_as_resolved": "0.45 eV"}}}, "warnings": ["Nothing tests how far the two crystals would react in time, or whether this interface could be grown. Other faces, endings or oxygen contents can give very different values."], "substrate": {"formula": "Ti6O", "space_group": "P-31c", "lattice_lengths_A": [5.097, 5.097, 9.437], "face": "(0001)", "cells_in_the_ending": 1, "outer_planes_before_relaxing": "Ti₃, Ti₃ at 2.2 Å", "on_the_relaxed_bare_face": "each element's outermost atom lies at a depth of 0.0 Å for Ti and 3.4 Å for O", "bare_work_function_eV": 4.65}, "film": {"formula": "Cu3Au", "space_group": "Pm-3m", "lattice_lengths_A": [3.726, 3.726, 3.726], "face": "(111)", "cells_in_the_ending": 1, "outer_planes_before_relaxing": "Cu₃Au, Cu₃Au at 2.2 Å", "on_the_relaxed_bare_face": "each element's outermost atom lies at a depth of 0.0 Å for Au and 0.1 Å for Cu", "note": "The lattice lengths are the unstrained crystal's, and the bare levels the strained film's.", "bare_work_function_eV": 5.12}, "fit": "1 cell of Cu₃Au(111) on 1 of Ti₆O(0001), with [1-10] along [11-20], in 22.5 Å² and 45 atoms; the film is strained by −3.3% and −3.3% in the plane and +2.4% along its normal", "values": {"work_of_separation_J_per_m2": 4.01, "shortest_distance_across_A": 2.51, "contact_potential_eV": 0.47}, "standard_errors": {}, "definitions": {"work_of_separation_J_per_m2": "The energy to part the interface into two relaxed slabs, with the film still strained.", "shortest_distance_across_A": "The shortest distance between an atom of the substrate and one of the film.", "contact_potential_eV": "The film's work function less the substrate's, on the bare faces that join."}, "search": ["the learned potential PET-MAD, with D3's dispersion, relaxed 30 placings of 2 pairs of endings, and has a work of separation of 4.42 J/m² for this one", "Ti₆O ends, before relaxing and in one cell of its face, in Ti₃, Ti₃ at 2.2 Å", "Cu₃Au ends, before relaxing and in one cell of its face, in Cu₃Au, Cu₃Au at 2.2 Å"], "other_endings": [], "bonding": "shortest distance across 2.51 Å (Cu–Ti, the film's atom first); contacts within 1.17 times their covalent radii and 0.7 Å of both atoms' shortest: Cu–Ti 26.7 per nm² at 2.51–3.19 Å, Au–Ti 13.3 per nm² at 2.67–3.16 Å", "structure": {"cell_A": [[5.097, 0.0, 0.0], [-2.549, 4.414, 0.0], [0.0, 0.0, 40.32]], "symbols": "O Ti Ti Ti Ti Ti Ti O Ti Ti Ti Ti Ti Ti O Ti Ti Ti Ti Ti Ti Cu Cu Cu Au Cu Cu Cu Au Cu Cu Cu Au Cu Cu Cu Au Cu Cu Cu Au Cu Cu Cu Au", "substrate_atoms": 21, "positions_from_the_learned_potential_A": [[2.54, 1.47, 7.15], [3.36, 2.89, 8.16], [3.37, 0.05, 8.16], [0.9, 1.46, 8.16], [-0.84, 1.48, 10.38], [-0.84, 4.4, 10.38], [1.68, 2.94, 10.38], [-0.0, 2.94, 11.6], [0.83, 1.48, 12.83], [0.85, 4.4, 12.83], [-1.68, 2.95, 12.83], [1.72, 2.94, 15.09], [1.71, 0.02, 15.09], [4.23, 1.46, 15.09], [2.55, 1.47, 16.31], [3.37, 2.94, 17.52], [3.4, 0.02, 17.56], [0.87, 1.51, 17.52], [-0.83, 1.52, 19.74], [1.65, 0.01, 19.73], [1.73, 2.92, 19.84], [1.64, 0.22, 33.02], [4.14, 0.22, 33.02], [2.89, 2.39, 33.02], [0.34, 2.42, 33.17], [-0.93, 1.68, 30.88], [1.6, 1.69, 30.88], [0.34, 3.88, 30.88], [-2.21, 3.89, 30.84], [1.61, 3.15, 28.68], [-0.94, 3.15, 28.67], [0.34, 0.95, 28.68], [2.88, 0.94, 28.68], [1.6, 0.2, 26.51], [4.16, 0.21, 26.49], [2.89, 2.41, 26.49], [0.33, 2.41, 26.48], [-0.92, 1.68, 24.21], [1.63, 1.65, 24.32], [0.33, 3.93, 24.34], [-2.2, 3.88, 24.3], [1.42, 3.08, 22.32], [-1.0, 3.08, 21.98], [0.25, 0.83, 21.98], [2.79, 0.93, 21.97]], "relaxed_positions_A": [[2.54, 1.47, 7.15], [3.36, 2.89, 8.16], [3.37, 0.05, 8.16], [0.9, 1.46, 8.16], [-0.84, 1.48, 10.38], [-0.84, 4.4, 10.38], [1.68, 2.94, 10.38], [-0.0, 2.94, 11.6], [0.83, 1.48, 12.83], [0.85, 4.4, 12.83], [-1.68, 2.95, 12.83], [1.72, 2.93, 15.08], [1.72, 0.02, 15.08], [4.24, 1.46, 15.08], [2.56, 1.47, 16.31], [3.36, 2.95, 17.54], [3.41, 0.02, 17.56], [0.89, 1.53, 17.54], [-0.82, 1.51, 19.73], [1.67, 0.0, 19.73], [1.74, 2.96, 19.82], [1.64, 0.2, 33.06], [4.14, 0.2, 33.06], [2.89, 2.36, 33.06], [0.34, 2.39, 33.22], [-0.93, 1.66, 30.92], [1.6, 1.66, 30.92], [0.34, 3.85, 30.92], [-2.21, 3.86, 30.89], [1.61, 3.12, 28.72], [-0.94, 3.12, 28.72], [0.34, 0.92, 28.72], [2.89, 0.92, 28.73], [1.59, 0.18, 26.54], [4.15, 0.19, 26.52], [2.88, 2.39, 26.52], [0.33, 2.39, 26.52], [-0.93, 1.68, 24.25], [1.62, 1.65, 24.35], [0.32, 3.92, 24.36], [-2.22, 3.87, 24.32], [1.39, 3.05, 22.31], [-1.05, 3.07, 22.01], [0.23, 0.81, 21.99], [2.77, 0.91, 21.98]], "largest_force_eV_per_A": 0.019}, "run_times": ["structure search with the learned potential PET-MAD and D3 (45 atoms): 135 s on 16 vCPUs (Intel Xeon).", "r²SCAN+rVV10 relaxation of a slab in our DFT code, 3 runs (21 to 45 atoms): 39 to 165 s each on 16 vCPUs (AMD EPYC, Intel Xeon).", "r²SCAN+rVV10 single point of a slab in our DFT code, 3 runs (21 to 45 atoms): 29 to 104 s each on 16 vCPUs (AMD EPYC, Intel Xeon)."]}